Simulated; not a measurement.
{"formula": "La3Au2Al7", "space_group": "R-3m", "property": "optical response and colour of a metal", "method": {"name": "r²SCAN", "program": "dft", "known_error": "In our tests on 21 metals, its reflectance near 633 nm missed the measured one by 4 percentage points in the median, but by 19 to 28 in copper, TiN and AuAl₂, and in an earlier test by 38 in VN."}, "notes": ["The spectrum is that of independent particles, without local fields or spin–orbit coupling. The free electrons' damping isn't calculated, but taken as 0.1 eV. The transitions between bands are smeared by 0.1 eV, and their lifetimes, which would smooth peaks and dips, are left out.", "A reflectance is a flat surface's at normal incidence, and the colour is that of its mirror reflection in daylight. They and ε are means over polarisations. The film is free-standing and has that mean ε, and the sunlight is AM1.5G. The sphere is far smaller than the wavelength, and a value for a range is a mean over photon energy.", "r²SCAN misplaces the f levels of La, so the transitions from or to them are unreliable.", "The lowest plasmon is taken as the first energy at which ε₁ rises through zero with an ε₂ under 2, or under 5 if that zero is sharp. The strongest peak of energy loss can lie far higher. Over 8 eV ε₁ often grazes zero, so the plasmon can be many eV wide, and another zero could have counted. Its energy hasn't been tested against measurement."], "structure": {"cell": {"a": 5.708, "c": 26.826}, "sites": [["La", "3a", 0, 0, 0], ["La", "6c", 0, 0, 0.1433], ["Au", "6c", 0, 0, 0.3369], ["Al", "3b", 0, 0, 0.5], ["Al", "18h", 0.1622, 0.8378, 0.2534]], "relaxed_in": "r²SCAN", "starting_structure": "a calculated one from the Alexandria database"}, "values": {"unscreened_plasma_energy_of_free_electrons_eV": 3.69, "least_unscreened_plasma_energy_over_polarisations_eV": 3.18, "polarisation_of_plasmon_and_onset": "across c", "lowest_plasmon_eV": 13.13, "interband_onset_eV": null, "reflectance_percent": {"450 nm": 60, "550 nm": 62, "633 nm": 62, "650 nm": 62}, "permittivity_at_633_nm": {"ε1": -3.0, "ε2": 31}, "interband_ε2": {"0.5 eV": 43, "0.75 eV": 38, "1 eV": 46, "1.25 eV": 40, "1.5 eV": 37, "2 eV": 30, "3 eV": 15, "5 eV": 8.1}, "plasmonic_quality_−ε1/ε2_at_633_nm": 0.1, "colour_CIELAB": {"L*": 83, "a*": 0, "b*": 1, "C*": 1}, "sunlight_absorbed_by_an_opaque_piece_percent": 37, "daylight_through_a_10_nm_film_percent": 16, "width_of_hyperbolic_range_eV": 0.0, "absorption_of_a_small_sphere_in_water_um2_per_um3": {"400 to 700 nm": 12, "700 to 1350 nm": 3.7}, "mean_interband_ε2_from_800_to_2500_nm": 41}, "ground_state": {"method": "r²SCAN", "program": "dft", "energy_above_hull_meV_per_atom": 47, "magnetic_order": "none"}, "notes_on_the_results": {"notes": ["The free electrons' plasma energy is 3.69 eV (3.9 across c and 3.2 along c). The plasmon is given for light polarised across c, where the crystal conducts best. That polarisation's ε₁ first rises through zero at 0.66 eV, but with an ε₂ of 44 that is too damped to count as a plasmon. The lowest zero that is sharp, or has little loss, is the plasmon at 13.13 eV.", "Up to 8 eV, the mean ε₂ of the transitions between bands has a local peak of 47 at 1.0 eV. For light polarised across c, the ε₂ of the transitions between bands is already over 1 at 0.3 eV, the lowest energy that is looked at, so no onset is given. A clear window, in which it stays under 1 just above the plasmon, is looked for only where the plasmon lies under 5 eV.", "At 633 nm, depending on the polarisation, it reflects 61% across c and 64% along c, a contrast of 3 points.", "The absorption of a small sphere of it in water has no strong, clear peak between 0.5 and 5 eV, but rises to 66 μm² per μm³ by 5 eV. The sphere's plasmon needs ε₁ near −3.5 and a small ε₂.", "From 1.43 eV to 1.92 eV, ε₁ is negative for one polarisation and positive for another, and that is the widest of several such stretches. But to count as hyperbolic it has to be larger in size than ε₂ in both, and no such range is 0.05 eV wide. Within that stretch it comes nearest at 1.63 eV, where ε is −2.7 + 31i across c and 3.0 + 34i along c."]}, "run_times": {"this_property": ["r²SCAN single point with independent-particle optics (12 atoms, 256 k-points, 156 bands, k·p interpolation between the k-points): 93 s on 4 vCPUs (AMD EPYC)."]}}